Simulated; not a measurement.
{"formula": "Ac3Ni2AlO9", "space_group": "P-3m1", "property": "relaxed structure and formation energy", "method": {"name": "r²SCAN+U (U = 2.4 eV on Ni)", "program": "dft", "known_error": "On oxides and halides with a U in our tests, it missed measured formation enthalpies by 0.03 eV per atom and volumes by 1% on average."}, "notes": ["A learned potential took the relaxation's first steps, and DFT finished it. No distortion of lower symmetry was looked for, except any that an order of spins or orbitals brings, so the crystal may be unstable against one.", "The values with spin–orbit coupling rest on a further run, with no atom moved and the spins started along c. All the others leave it out.", "The hull is built from a list of measured and predicted phases of these elements, in the same method. Most of those were relaxed by a learned potential and then loosely by DFT, which in a few left the potential's cell as it was.", "The energies of the metals with a U, and of O₂, F₂ and Cl₂, each have a shift that is fitted to measured formation enthalpies.", "The states at the Fermi level are averaged over about 0.1 eV.", "A label such as Ac1 counts that element's sites, in the structure's order.", "The formation energy is relative to Ni's fitted energy, fcc Al, fcc Ac and O₂'s fitted energy.", "Our list of phases has no other structure of this formula, so none was compared.", "Actinium has no stable isotope, so this crystal is radioactive.", "r²SCAN+U can choose the wrong magnetic order, or give one to a crystal that really has none."], "caution": "Some of these results are doubtful; see the notes after them.", "structure": {"cell": {"a": 5.507, "c": 6.735}, "sites": [["Ni", "2d", "1/3", "2/3", 0.3294], ["Al", "1a", 0, 0, 0], ["Ac", "1b", 0, 0, 0.5], ["Ac", "2d", "1/3", "2/3", 0.8333], ["O", "3f", 0.5, 0, 0.5], ["O", "6i", 0.1635, 0.8365, 0.1631]], "relaxed_in": "r²SCAN+U (U = 2.4 eV on Ni)", "before_relaxation": {"source": "a calculated one from the Alexandria database", "space_group": "P-3m1", "cell": {"a": 5.549, "c": 6.781}, "sites": [["Ni", "2d", "1/3", "2/3", 0.3289], ["Al", "1a", 0, 0, 0], ["Ac", "1b", 0, 0, 0.5], ["Ac", "2d", "1/3", "2/3", 0.8326], ["O", "3f", 0.5, 0, 0.5], ["O", "6i", 0.1631, 0.8369, 0.1623]]}}, "values": {"formation_energy_eV_per_atom": -2.866, "energy_above_hull_meV_per_atom": 16, "band_gap_eV": 0.0, "states_at_fermi_level_per_eV_per_atom": 0.08, "unenhanced_sommerfeld_coefficient_mJ_per_K2_per_mol_of_atoms": 0.18, "density_g_per_cm3": 9.1, "volume_Å3_per_atom": 11.79, "magnetic_order": "ferromagnetic", "kind_of_order_is_decided_in_this_method": true, "net_moment_μB_per_formula_unit": 2.0, "formation_energy_with_spin_orbit_eV_per_atom": -2.861, "band_gap_with_spin_orbit_eV": 0.0, "states_at_fermi_level_with_spin_orbit_per_eV_per_atom": 0.08, "dimensions_of_bonding": 3, "is_polar": false, "nearest_neighbours_Å": {"Al–O": 1.91, "Ni–O": 1.96, "Ac–O": 2.75}, "neighbours": {"Ni": "6 O (3 at 1.96 and 3 at 1.97 Å) [NiO₆ octahedron]", "Al": "6 O at 1.91 Å [AlO₆ octahedron]", "Ac1": "12 O at 2.75 Å [AcO₁₂ cuboctahedron]", "Ac2": "12 O at 2.75 Å [AcO₁₂ cuboctahedron]", "O1": "2 Ni at 1.96 Å (180° apart) and 4 Ac at 2.75 Å", "O2": "1 Al at 1.91 Å, 1 Ni at 1.97 Å (Al–O–Ni 179°) and 4 Ac at 2.75 Å"}, "shortest_distances_of_other_pairs_Å": {"Ni–Ac": 3.34, "Al–Ac": 3.37, "Ni–Al": 3.88, "Ac–Ac": 3.89, "Ni–Ni": 3.92}, "lowest_mixture_of_other_formulas": [{"formula": "AcNiO3", "space_group": "Pm-3m", "share_of_atoms": 0.667, "formation_energy_eV_per_atom": -2.481, "structure_is_from": "the Materials Project"}, {"formula": "AcAlO3", "space_group": "Pm-3m", "share_of_atoms": 0.333, "formation_energy_eV_per_atom": -3.686, "structure_is_from": "the Materials Project"}], "energy_above_that_mixture_meV_per_atom": 16}, "notes_on_the_results": {"notes": ["Through its 6 O, Ni shares faces with 8 Ac, and corners with 3 Ni (Ni–O–Ni 180°) and 3 Al. Through its 6 O, Al shares faces with 8 Ac, and corners with 6 Ni. Through its 12 O, Ac1 shares faces with 6 Ni, 2 Al and 6 Ac, and corners with 12 Ac. Through its 12 O, Ac2 shares faces with 5 Ni, 3 Al and 6 Ac, and corners with 12 Ac.", "The Ni ions lie on a symmetry axis and, by a rough count from the net moment, may have their d level partly filled, and no run started from a Jahn–Teller distortion that alternates from ion to ion. So r²SCAN+U could have missed a gap that needs such a distortion, or an order of the orbitals or charges.", "Occupations of the d shells' natural orbitals, out of 1 for each spin, with U = 2.4 eV on Ni: Ni, majority 1.00 × 3, 0.86 × 2 and minority 1.00 × 3, 0.23 × 2.", "The electrons with a U may settle in several states, and this is the lowest that a search found in this cell.", "Its Fermi level lies about 1.3 eV below a gap of about 0.8 eV, with 2 holes between them for every 15 atoms.", "The crystal comes out as a metal with its U, which suits insulators: a U favours moments, and an order of charges or orbitals that would open a gap can be missed."]}, "run_times": {"relaxation_and_ground_state": ["The learned potential PET-OMat, first guess at the structure, which DFT may not use (15 atoms): 8 s on 4 vCPUs (AMD EPYC).", "r²SCAN+U single point, 15 runs (15 atoms): from 17 s (36 k-points, spin-polarised, light settings) to 96 s (72 k-points, spin-polarised) on 4 vCPUs, summing to 12 min.", "r²SCAN+U single point, 10 runs (spin-polarised): from 15 s (30 atoms, 72 k-points, light settings) to 5.0 min (60 atoms, 96 k-points, light settings) on 16 vCPUs (Intel Xeon), summing to 11 min.", "r²SCAN+U search for the lowest filling of the orbitals, 2 runs (15 atoms, 18 k-points, spin-polarised, light settings): 9 to 26 s each on 4 vCPUs.", "r²SCAN+U relaxation (15 atoms, 288 k-points, spin-polarised, 6 steps): 58 s on 16 vCPUs (AMD EPYC).", "r²SCAN+U single point with band energies, 4 runs (15 atoms, 486 k-points, spin-polarised): from 22 s (bands at 36 k-points) to 86 s (bands at 440 k-points) on 16 vCPUs, summing to 3.3 min.", "r²SCAN+U single point with density of states (15 atoms, 135 k-points, 1,080-point k-mesh for the density of states, spin-polarised): 29 s on 16 vCPUs (AMD EPYC).", "r²SCAN+U+SOC single point with density of states (15 atoms, 135 k-points, 1,080-point k-mesh for the density of states): 4.1 min on 16 vCPUs (Intel Xeon).", "Together these used 6.1 vCPU-hours."]}}